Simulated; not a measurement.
{"fragment": "CH2C", "formula": "C2H2", "covered_by": "O*, 8 in the cell, or 7.8 a nm²", "face": "Ir(111)", "about": "Part of a network of reactions for the thermal atomic layer deposition of Ir on itself. The slab was cut from the crystal at rev-vdW-DF2's lattice (a = 3.859 Å), and is 11.1 Å thick, with its lowest 67% of atoms held. In rev-vdW-DF2's tests of this slab with Cl, CO and an adatom, a finer k-mesh than the energies' moved an energy of adsorption by up to 0.02 eV (1.0%), a wider cell (where the site was the same) by 0.05 eV (2.3%), and more held layers by 0.06 eV (2.9%), where the percentages are of those energies' mean size.", "method": "Plane-wave PAW DFT in our DFT code. rev-vdW-DF2 made the structures and vibrations, from starts that learned potentials proposed, and r²SCAN+rVV10, optB88-vdW and RPBE are single points on those structures. optB88-vdW is close kin to rev-vdW-DF2, so their agreement shows little. RPBE has no dispersion, so it binds large fragments too weakly, to the slab and to each other. A star marks what is adsorbed. Energies are electronic, with no zero-point energy unless they say so. PET-MAD ran with D3 dispersion. The slab is Ir96, with its lowest 64 atoms held, in a cell of 1.03 nm² by 27.5 Å, with a dipole correction. Its k-mesh is 2×2 shifted for structures and 3×3 shifted for energies, which are extrapolated from a Gaussian smearing of 0.2 eV. Each energy had a search for lower electronic states. rev-vdW-DF2's also tested for a magnet, and the other methods have spin only where it found one. In a bond or a structure the slab's atoms are marked (s) and the layer's (l), and z is from the slab's highest atom under the layer alone. Atoms count as bonded within 1.22 times the sum of their covalent radii plus 0.1 Å, and hollows of different stacking aren't told apart. Wavenumbers are with the slab held still, so by the reduced mass the stretch of a bond to one of its atoms is too low, by up to about half where that atom is much the lighter. The layer is held still too, so the stretch of a heavy atom's bond to one of its light atoms can be several times too low. The layer's copies are spectators, and whatever the equation names is added to them. Every structure has that same count, which stay whole on the slab but are arranged anew, and its energy is taken against the layer alone, as its own search arranged it, which needn't be the lowest way. What is added can squeeze the spectators into the rest of a small cell, which can cost more than on a wide face at this coverage. Only a metal atom that is added, bare or in a complex, may bond to spectators, and not if one of its ligands is their like. Any other bond to one counts as another species, and so as another step. Whether such a layer would form, or last at a process's temperature, isn't tested here.", "the_layer_alone_in_rev-vdW-DF2": {"copies_by_their_bonds": {"O to 3 Ir": 8}}, "known_errors": ["Against 9 binding energies of H, O and small molecules on Ru, Rh and Ir, derived from measurements, the mean absolute error was 0.33 eV (29% of the mean size) in rev-vdW-DF2, 0.49 (43%) in r²SCAN+rVV10, 0.33 (29%) in optB88-vdW and 0.29 (25%) in RPBE. In rev-vdW-DF2, all of them were too strong. RPBE's error is mostly that of NH₃ and two alkanes, which it binds too weakly or not at all. In rev-vdW-DF2, 7 differences between them of over 0.2 eV (0.61 on average) were 25% off, and 100% had the right sign. So rev-vdW-DF2 missed our pass mark (0.2 eV and 25%, with differences under 50% off and 85% right in sign). Trends between faces are barely tested. No measured case had a halogen, a precursor or a large ligand, or was on Mo or a compound.", "That check is of clean faces. Among spectators only two values were checked, water's binding among O on Ru and CO's barrier to burning among O on Rh (with 0.44 of a layer, against the measured 0.5), and the mean absolute error was 0.18 eV (20% of the mean size) in rev-vdW-DF2, 0.33 (37%) in r²SCAN+rVV10, 0.18 (21%) in optB88-vdW and 0.27 (30%) in RPBE. These are too few for a pass.", "A lower arrangement may exist. A fragment that is no step's reactant has seldom had such a start.", "Of 161 random states and tops on covered faces, a search twice as long from another seed found one lower by over 0.1 eV for 29 (18%), by 1.12 eV at most, and only a higher one for 25. It found one for 1 of the 2 that had none.", "In 14 random cases with no spin in the narrower cells, VASP's r²SCAN+rVV10 gave the saddles' heights over their two ends within 0.008 eV of this program's on average (1.0% of their mean size), and 0.04 eV at worst."], "search": "The learned potential PET-MAD relaxed 72 starts, and then 32 changes to the lowest. Some were set aside, as it bonded to a spectator (4 starts); a spectator rose out of contact with the slab (4 starts). Another learned potential relaxed the lowest again. DFT relaxed 3 of the proposed structures.", "reaction": "2 CH4(g) → CH2C* + 3 H2(g)", "its_energy_eV": {"covered": {"rev-vdW-DF2": 2.4, "r²SCAN+rVV10": 2.45, "optB88-vdW": 2.51, "RPBE": 3.23, "range": "0.83 eV, 31% of their mean size (0.11 eV without RPBE)", "signs": "agree"}, "clean": {"rev-vdW-DF2": 1.35, "r²SCAN+rVV10": 1.41, "optB88-vdW": 1.43, "RPBE": 2.09}}, "rise_from_the_clean_face_eV": {"rev-vdW-DF2": 1.06, "r²SCAN+rVV10": 1.04, "optB88-vdW": 1.08, "RPBE": 1.14, "range": "0.10 eV, 9% of their mean size (0.04 eV without RPBE)", "signs": "agree"}, "in_rev-vdW-DF2": {"bonded": "C to 3 Ir; C to 1 Ir", "bonded_on_the_clean_face": "C to 3 Ir; C to 1 Ir", "bonds_to_the_slab_Å": {"C1–Ir(s)": [2.0, 2.01, 2.11], "C2–Ir(s)": [2.25]}, "own_bonds_Å": {"C1–C2": 1.41, "C2–H3": 1.09, "C2–H4": 1.09}, "bader_charge_e": -0.24, "bader_charges_e": {"C1": -0.36, "C2": -0.07, "H3": 0.09, "H4": 0.09}, "work_function_eV": {"the_layer_alone": 6.22, "with_it": 5.87}, "wavenumbers_cm-1": "219 261 405 457 530 715 927 968 1258 1413 3007 3093", "to_the_nearest_spectators_Å": ["H3–O(l) 2.86", "H4–O(l) 2.87", "H3–O(l) 3.47"], "structure_Å": "C1 0.00 0.00 1.24; C2 -0.94 -0.54 2.13; H3 -1.66 0.12 2.63; H4 -0.73 -1.49 2.63; Ir(s) -1.45 -0.84 -0.04; Ir(s) -0.06 1.53 -0.06; Ir(s) 1.29 -0.83 -0.06; O(l) -4.09 0.75 1.27; O(l) -1.39 -3.93 1.27; O(l) -2.69 3.14 1.27"}, "run_times": ["a search for a fragment's layers with the learned potential PET-MAD (114 atoms): 1,346 s on 16 vCPUs (AMD EPYC).", "anneals by molecular dynamics, and relaxations with a learned potential, and not DFT (104 atoms): 141 s on one shared H100.", "relaxations with a learned potential, and not DFT, 2 runs (104 to 108 atoms): 1 s each on one shared H100.", "rev-vdW-DF2 relaxation of a slab in our DFT code, 7 runs (104 to 108 atoms): 69 to 331 s each on 16 vCPUs (AMD EPYC, Intel Xeon).", "rev-vdW-DF2 single point on a slab in our DFT code, with a search for lower electronic states, 3 runs (104 to 108 atoms): 40 to 1,554 s each on 16 vCPUs (AMD EPYC, Intel Xeon).", "a search for a fragment's poses with the learned potential PET-MAD (100 atoms): 146 s on 16 vCPUs (AMD EPYC).", "a search for a fragment's poses among spectators with the learned potential PET-MAD (108 atoms): 313 s on 16 vCPUs (AMD EPYC).", "r²SCAN+rVV10 single point on a slab in our DFT code, with a search for lower electronic states, 2 runs (104 to 108 atoms): 213 to 943 s each on 16 vCPUs (AMD EPYC, Intel Xeon).", "optB88-vdW single point on a slab in our DFT code, with a search for lower electronic states, 2 runs (104 to 108 atoms): 60 to 83 s each on 16 vCPUs (AMD EPYC).", "RPBE single point on a slab in our DFT code, with a search for lower electronic states, 2 runs (104 to 108 atoms): 47 to 166 s each on 16 vCPUs (AMD EPYC).", "rev-vdW-DF2 force constants of an adsorbate by finite differences in our DFT code (108 atoms): 3,453 s on 16 vCPUs (Intel Xeon)."]}